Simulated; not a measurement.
{"formula": "Ba2Bi2O5", "space_group": "P2_1/c", "property": "pair of antisites", "of": {"defect": "Ba and Bi on each other's sites", "charge": 0}, "method": {"name": "r²SCAN supercell, relaxed in a fixed cell", "program": "dft", "known_error": "It wasn't checked against measurement; in seven tests a larger cell changed it by up to 0.34 eV, and may change it by more where the two atoms aren't neighbours or leave their sites."}, "notes": ["Two nearby atoms of unlike elements, from among Ba and Bi, were exchanged in a supercell of 72 atoms that repeats every 11.6 Å, and all atoms were relaxed in the fixed cell.", "Only the neutral defect was calculated, though in a crystal with a gap a charged one may cost less.", "The values leave out spin–orbit coupling.", "The remaining notes are on the crystal's structure and ground state.", "With spin–orbit coupling a gap in r²SCAN is usually too narrow, so it needn't be nearer the real one than the gap without."], "caution": "The crystal's structure or ground state is in some doubt; see the notes after the results.", "structure": {"cell": {"a": 7.415, "b": 7.545, "c": 6.166, "beta": 100.36}, "sites": [["Ba", "4e", 0.3662, 0.0758, 0.2245], ["Bi", "4e", 0.1295, 0.6199, 0.2298], ["O", "2a", 0, 0, 0], ["O", "4e", 0.3091, 0.7316, 0.961], ["O", "4e", 0.3139, 0.0875, 0.7569]], "relaxed_in": "r²SCAN", "starting_structure": "a calculated one from the Materials Project"}, "values": {"energy_to_exchange_two_nearby_atoms_eV": 1.43}, "ground_state": {"method": "r²SCAN", "program": "dft", "energy_above_hull_meV_per_atom": 0, "magnetic_order": "none"}, "notes_on_the_results": {"notes": ["The cheapest pair is Ba–Bi (3.56 Å), whose exchange takes 1.43 eV.", "The mean distance to the atoms that were nearest to each site goes from 2.75 to 2.58 Å with Bi on Ba's site (5 O, which end at 2.10 to 3.08 Å) and from 2.14 to 2.64 Å with Ba on Bi's site (3 O). The distances that shorten by 0.4 Å or more, to under 3.6 Å, are 1 Ba–O from 3.27 to 2.67 Å, 1 Bi–O from 2.84 to 2.10 Å, 1 Bi–O from 3.05 to 2.18 Å, 1 Bi–O from 2.87 to 2.30 Å, 1 Ba–O from 4.04 to 3.08 Å, 1 Ba–O from 3.97 to 3.32 Å and 2 more, which may include new bonds. One Bi atom moves by 0.7 Å.", "The crystal's gap in r²SCAN is 2.33 eV, and the swap leaves no level deep in it, and no free electrons or holes.", "A learned potential (PET-OMat) gave DFT its first guesses, and found no other low minimum by pushing the atoms around this pair, leaving aside any in which it goes back. Also relaxed: Ba–Bi (3.71 Å), 0.42 eV higher; Ba–Bi (3.86 Å), 0.53 eV higher; Ba–Bi (3.75 Å), 0.70 eV higher.", "The remaining notes are on the crystal's structure and ground state.", "Learned potentials relaxed some other structures of this formula and put them higher, and DFT didn't calculate them, so one may still be lower.", "Without spin–orbit coupling, a wide gap in r²SCAN of an oxide of Bi is typically within about 10% of the measured edge of absorption."]}, "run_times": {"this_property": ["The learned potential PET-OMat, relaxations of a supercell with an antisite pair (72 atoms, 4 defect positions): 52 s on 16 vCPUs (Intel Xeon).", "r²SCAN relaxation in a fixed cell, 5 runs (72 atoms, 9 k-points): from 4.0 min (5 steps) to 13 min (17 steps) on 16 vCPUs (AMD EPYC), summing to 40 min.", "r²SCAN single point, 9 runs (72 atoms): from 70 s (16 k-points) to 3.2 min (9 k-points, spin-polarised) on 16 vCPUs (AMD EPYC), summing to 25 min.", "r²SCAN single point, 2 runs (18 atoms): 8 s (36 k-points) and 11 s (64 k-points) on 4 vCPUs (AMD EPYC).", "Together these used 17 vCPU-hours.", "Its runs, timed or not, include those on the perfect crystal."]}}